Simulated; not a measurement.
{"step": "cyclo[C(CHCH3)CHCHCHCH]* + O* → cyclo[C(CHCH2)CHCHCHCH]* + OH*", "face": "Ni(111)", "about": "Part of a network of reactions for the thermal atomic layer deposition of Ni on itself. The slab was cut from the crystal at rev-vdW-DF2's lattice (a = 3.497 Å), and is 6.1 Å thick, with its lowest 50% of atoms held. It's a magnet in rev-vdW-DF2, with up to 0.7 μB on an atom, and the learned potentials that proposed its structures take no spin. In rev-vdW-DF2's tests of this slab with Cl, CO and an adatom, a finer k-mesh than the energies' moved an energy of adsorption by up to 0.01 eV (0.8%), a wider cell (where the site was the same) by 0.007 eV (0.4%), and more held layers by 0.01 eV (0.6%), where the percentages are of those energies' mean size. r²SCAN+rVV10 makes the clean slab a stronger magnet than rev-vdW-DF2 does (0.81 μB an atom against 0.65), and can stand apart on it: counted from CH₄ and H₂, it puts a C atom 0.48 eV higher, against at most 0.13 on the pure metals without spin.", "method": "Plane-wave PAW DFT in our DFT code. rev-vdW-DF2 made the structures and vibrations, from starts that learned potentials proposed, and r²SCAN+rVV10, optB88-vdW and RPBE are single points on those structures. optB88-vdW is close kin to rev-vdW-DF2, so their agreement shows little, and RPBE has no dispersion, so it binds large fragments too weakly. A star marks what is adsorbed. Each fragment is alone in its cell on a clean face, where a film that grows is crowded and rough. Energies are electronic, with no zero-point energy unless they say so. The slab is Ni64, with its lowest 32 atoms held, in a cell of 0.85 nm² by 22.5 Å, with a dipole correction. Its k-mesh is 2×2 shifted for structures and 3×3 shifted for energies, which are extrapolated from a Gaussian smearing of 0.2 eV. Each energy had a search for lower electronic states. rev-vdW-DF2's also tested for a magnet, and the other methods have spin only where it found one. Wavenumbers are with the slab held still, so by the reduced mass the stretch of a bond to one of its atoms is too low, by up to about half where that atom is much the lighter. Reactants and products are each at their lowest found, and apart, from runs that aren't among those timed here. Atoms count as bonded within 1.22 times the sum of their covalent radii plus 0.1 Å, and hollows of different stacking aren't told apart.", "search": "The learned potential PET-MAD began 18 scans and 40 guesses with the bonds half made, and refined the lowest, which it also tried at 24 other places. Another learned potential climbed from 32 copies of the lowest tops. DFT tried 3 of the lowest paths, and a lower one may exist. Moves between sites and conformers are taken to be faster than the step. One calculator jumped between all these structures, which is the likely cause of any warning on its trajectory's energy.", "known_errors": ["Against 15 barriers of small molecules on Ru, Rh, Ir and NiAl, derived from measurements (three are those of functionals that match molecular beams, one of them RPBE), the mean absolute error was 0.41 eV (46% of the mean size) in rev-vdW-DF2, 0.50 (55%) in r²SCAN+rVV10, 0.35 (39%) in optB88-vdW and 0.16 (18%) in RPBE. On average rev-vdW-DF2 put the 7 from the gas 0.56 eV (77%) too low, the 5 splittings on the surface 0.29 eV (31%) too low and the 3 recombinations 0.28 eV (22%) too high. In rev-vdW-DF2, 29 differences between them of over 0.2 eV (0.87 on average) were 58% off, and 86% had the right sign. So rev-vdW-DF2 missed our pass mark (0.2 eV and 25%, with differences under 50% off and 85% right in sign). RPBE met it. Trends between faces are barely tested. No measured case had a halogen, a precursor or a large ligand, or was on Mo or a silicide.", "A random 162 steps were searched again on PET-MAD alone, about three times as hard and from another seed. In rev-vdW-DF2 its top was over 0.1 eV lower (about 14% of a typical barrier) in 24, and that much higher in 11. Only 10 of the lower ones were converged saddles that lead to the products, and those were at most 0.5 eV lower.", "As a test of the program alone, VASP made r²SCAN+rVV10 single points on the same structures for 1099 steps of smaller fragments without spin. Its barriers differed from our DFT code's by a mean 0.004 eV (0.6% of their mean size), and by at most 0.03."], "outcome": "The top is a saddle that was converged on DFT's forces, with a negative curvature along its mode. DFT relaxations from its two sides gave the structures before and after it. Those could stop at 0.05 eV/Å, so either may be a shelf and no true minimum.", "top_above_the_reactants_eV": {"rev-vdW-DF2": 1.17, "r²SCAN+rVV10": 0.89, "optB88-vdW": 1.29, "RPBE": 1.43, "range": "0.54 eV, 45% of their mean size (0.40 eV without RPBE)"}, "reaction_energy_eV": {"rev-vdW-DF2": 0.03, "r²SCAN+rVV10": -0.34, "optB88-vdW": 0.13, "RPBE": 0.29, "range": "0.63 eV, 319% of their mean size (0.47 eV without RPBE)", "signs": "differ"}, "rates": {"about": "By transition-state theory, at kT/h over the highest in free energy of the top and the two sides, with no tunnelling, diffusion or count of equivalent paths. Where two fragments meet, a constant is per site, and is to be multiplied by both coverages. The adsorbate's atoms vibrate harmonically on a rigid slab, with imaginary modes and those under 50 cm⁻¹ raised to that, which understates the entropy of what is loosely bound.", "°C": [200, 300, 400], "forward": {"rev-vdW-DF2_zero_point_change_to_the_top_eV": -0.2, "rev-vdW-DF2_prefactor_over_the_top_at_300_°C_per_s": "4.7e+12", "log10_rate_constant_per_s": {"rev-vdW-DF2": [2.3, 4.1, 5.5], "r²SCAN+rVV10": [5.2, 6.5, 7.5], "optB88-vdW": [1.0, 3.1, 4.6], "RPBE": [-0.6, 1.8, 3.5], "range": [5.8, 4.7, 4.0], "range_without_RPBE": [4.2, 3.4, 2.9]}}, "backward": {"rev-vdW-DF2_zero_point_change_to_the_top_eV": -0.13, "rev-vdW-DF2_prefactor_over_the_top_at_300_°C_per_s": "5.5e+12", "log10_rate_constant_per_s": {"rev-vdW-DF2": [2.0, 3.9, 5.3], "r²SCAN+rVV10": [1.0, 3.0, 4.5], "optB88-vdW": [1.7, 3.7, 5.1], "RPBE": [2.0, 3.9, 5.2], "range": [1.0, 0.9, 0.8], "range_without_RPBE": [1.0, 0.9, 0.8]}}}, "in_rev-vdW-DF2": {"apart": {"cyclo[C(CHCH3)CHCHCHCH]*": "C to 1 Ni (×5)", "O*": "O to 3 Ni", "cyclo[C(CHCH2)CHCHCHCH]*": "C to 3 Ni; C to 1 Ni (×5)", "OH*": "O to 3 Ni"}, "along_the_path": {"before": {"eV_against_the_top_on_the_structures_mesh": -1.1, "parting_C1–H4_Å": 1.1, "forming_H4–O16_Å": 2.47, "bonded": "C to 1 Ni (×6); O to 3 Ni"}, "top": {"eV_against_the_top_on_the_structures_mesh": 0.0, "parting_C1–H4_Å": 1.45, "forming_H4–O16_Å": 1.28, "bonded": "C to 1 Ni (×6); C to 2 Ni; O to 3 Ni"}, "after": {"eV_against_the_top_on_the_structures_mesh": -0.73, "parting_C1–H4_Å": 2.94, "forming_H4–O16_Å": 0.97, "bonded": "C to 1 Ni (×7); O to 3 Ni"}}, "at_the_top": {"bonds_to_the_slab_Å": {"C1–Ni(s)": [2.14], "C5–Ni(s)": [2.07], "C7–Ni(s)": [1.98], "C8–Ni(s)": [2.19], "C10–Ni(s)": [2.04], "C12–Ni(s)": [2.02], "C14–Ni(s)": [2.31, 2.36], "O16–Ni(s)": [1.9, 1.91, 2.0]}, "own_bonds_Å": {"C1–C5": 1.46, "C5–C7": 1.45, "C7–C8": 1.47, "C8–C10": 1.45, "C10–C12": 1.47, "C7–C14": 1.46, "C12–C14": 1.45}, "bader_charge_e": -1.16, "bader_charges_e": {"C1": -0.22, "C5": -0.11, "C7": -0.09, "C8": -0.14, "C10": -0.11, "C12": -0.1, "C14": -0.15, "O16": -0.99}, "work_function_eV": {"clean": 5.33, "with_it": 4.08}, "d_band_centre_of_the_bonded_atoms_when_clean_eV": -1.46, "moment_of_the_cell_μB": {"clean": 41.45, "with_it": 39.93}, "largest_move_of_a_slab_atom_Å": 0.29, "wavenumbers_cm-1": "1530i 86 96 106 213 242 259 273 327 338 393 409 449 496 569 575 606 623 716 741 751 759 777 845 865 896 946 962 979 1015 1071 1111 1182 1196 1248 1256 1280 1316 1336 1395 1426 2932 2964 2999 3043 3048 3090 3102", "structure_Å": "C1 0.00 0.00 2.41; H2 -0.17 0.97 2.91; H3 0.69 -0.65 2.96; H4 1.08 0.57 1.64; C5 -1.22 -0.69 1.99; H6 -1.26 -1.77 2.18; C7 -2.52 -0.05 1.92; C8 -2.83 1.38 1.97; H9 -2.12 2.13 2.34; C10 -4.26 1.52 2.09; H11 -4.75 2.37 2.56; C12 -4.86 0.19 2.05; H13 -5.83 -0.04 2.50; C14 -3.79 -0.78 1.90; H15 -3.88 -1.83 2.22; O16 2.15 1.17 1.28; Ni(s) -0.14 -0.20 0.29; Ni(s) -2.60 -0.20 -0.04; Ni(s) -3.87 1.99 0.15; Ni(s) -5.09 -0.20 0.08; Ni(s) 2.34 -0.23 -0.01; Ni(s) 1.04 2.03 0.00; Ni(s) 3.52 1.99 0.08"}}, "run_times": ["a search for a fragment's poses with the learned potential PET-MAD (79 atoms): 730 s on 16 vCPUs (AMD EPYC).", "a search for a step's saddles with the learned potential PET-MAD (80 atoms): 1,984 s on 16 vCPUs (AMD EPYC).", "rev-vdW-DF2 search for a saddle and its ends in our DFT code, with the learned potential PET-MAD choosing the steps (80 atoms): 1,398 s on 16 vCPUs (AMD EPYC).", "rev-vdW-DF2 relaxation of a slab in our DFT code (64 atoms): 78 s on 16 vCPUs (AMD EPYC).", "rev-vdW-DF2 single point on a slab in our DFT code, with a search for lower electronic states, 3 runs (64 to 80 atoms): 145 to 225 s each on 16 vCPUs (AMD EPYC, Intel Xeon).", "r²SCAN+rVV10 single point on a slab in our DFT code, with a search for lower electronic states, 2 runs (64 to 80 atoms): 460 to 550 s each on 16 vCPUs (AMD EPYC, Intel Xeon).", "optB88-vdW single point on a slab in our DFT code, with a search for lower electronic states, 2 runs (64 to 80 atoms): 151 to 158 s each on 16 vCPUs (AMD EPYC).", "RPBE single point on a slab in our DFT code, with a search for lower electronic states, 2 runs (64 to 80 atoms): 180 to 316 s each on 16 vCPUs (Intel Xeon).", "searches for saddles and their ends with a learned potential, and not DFT (80 atoms): 6 s on one shared H100.", "rev-vdW-DF2 force constants of an adsorbate by finite differences in our DFT code, 3 runs (80 atoms): 532 to 911 s each on 16 vCPUs (AMD EPYC, Intel Xeon)."]}